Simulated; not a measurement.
{"formula": "LaY3Mg2", "space_group": "P4/mmm", "property": "relaxed structure and formation energy", "method": {"name": "r²SCAN", "program": "dft", "known_error": "On alloys and other crystals with few anions or none in our tests, it missed measured formation enthalpies by 0.05 eV per atom and volumes by 1.5% on average. Its competing phases and elements may have used any of our builds. Put on one zero, their energies agreed within 0.13 meV per atom in nine of ten, but about one magnetic run in fifty ended in another state."}, "notes": ["A learned potential took the relaxation's first steps, and DFT finished it. No distortion of lower symmetry was looked for, except any that an order of spins or orbitals brings, so the crystal may be unstable against one.", "The hull is built from a list of measured and predicted phases of these elements, in the same method. Most of those were relaxed by a learned potential and then loosely by DFT, which in a few left the potential's cell as it was.", "In our tests the cohesive energies of 22 transition metals missed by 0.4 eV per atom on average, and a compound carries its elements' errors in proportion.", "The states at the Fermi level are averaged over about 0.1 eV.", "A label such as Y1 counts that element's sites, in the structure's order.", "The formation energy is relative to double hcp La, hcp Y (ferromagnetic in r²SCAN, unlike the real metal; the moments lower that metal by about 40 meV per Y atom) and hcp Mg.", "Our list of phases has no other structure of this formula, so none was compared."], "caution": "Some of these results are doubtful; see the notes after them.", "values": {"formation_energy_eV_per_atom": -0.051, "energy_above_hull_meV_per_atom": 28, "cohesive_energy_eV_per_atom": 3.34, "band_gap_eV": 0.0, "states_at_fermi_level_per_eV_per_atom": 1.01, "unenhanced_sommerfeld_coefficient_mJ_per_K2_per_mol_of_atoms": 2.38, "density_g_per_cm3": 4.14, "volume_Å3_per_atom": 30.38, "magnetic_order": "ferromagnetic", "kind_of_order_is_decided_in_this_method": false, "net_moment_μB_per_formula_unit": 0.5, "dimensions_of_bonding": 3, "is_polar": false, "nearest_neighbours_Å": {"Y–Mg": 3.29, "La–Y": 3.68}, "neighbours": {"La": "8 Y at 3.68 Å and 4 La at 3.78 Å [cuboctahedron]", "Y1": "8 Mg at 3.29 Å and 6 Y (4 at 3.78 and 2 at 3.84 Å)", "Y2": "4 Mg at 3.30 Å, 4 La at 3.68 Å and 5 Y (4 at 3.78 and 1 at 3.84 Å)", "Mg": "8 Y (4 at 3.29 and 4 at 3.30 Å)"}, "shortest_distances_of_other_pairs_Å": {"Mg–Mg": 3.78}, "lowest_mixture_of_other_formulas": [{"formula": "LaMg", "space_group": "Pm-3m", "share_of_atoms": 0.333, "formation_energy_eV_per_atom": -0.125, "structure_is_from": "the Materials Project"}, {"formula": "YMg", "space_group": "Pm-3m", "share_of_atoms": 0.333, "formation_energy_eV_per_atom": -0.112, "structure_is_from": "the Materials Project"}, {"formula": "Y", "share_of_atoms": 0.333}], "energy_above_that_mixture_meV_per_atom": 28}, "structure": {"cell": {"a": 3.782, "c": 12.744}, "sites": [["La", "1a", 0, 0, 0], ["Y", "1d", 0.5, 0.5, 0.5], ["Y", "2h", 0.5, 0.5, 0.1984], ["Mg", "2g", 0, 0, 0.3498]], "relaxed_in": "r²SCAN", "before_relaxation": {"source": "a calculated one from the Alexandria database", "space_group": "P4/mmm", "cell": {"a": 3.732, "c": 12.955}, "sites": [["La", "1a", 0, 0, 0], ["Y", "1d", 0.5, 0.5, 0.5], ["Y", "2h", 0.5, 0.5, 0.1978], ["Mg", "2g", 0, 0, 0.3499]]}}, "notes_on_the_results": {"notes": ["The relaxed crystal is itself among the listed phases, one from Alexandria.", "The magnetic order is undecided, since the lowest states are too close to rank with confidence. DFT often gives a metal weak moments that the real one lacks, so this one's may not be real."]}, "run_times": {"relaxation_and_ground_state": ["The learned potential PET-MAD, first guess at the structure, which DFT may not use (6 atoms): 15 s on 4 vCPUs (AMD EPYC).", "r²SCAN single point, 8 runs: from 8 s (6 atoms, 486 k-points) to 1.9 min (12 atoms, 128 k-points, spin-polarised, light settings) on 4 vCPUs (AMD EPYC), summing to 4.6 min.", "r²SCAN single point, 2 runs (12 atoms, 128 k-points, spin-polarised, light settings): 12 to 28 s each on 16 vCPUs (AMD EPYC).", "r²SCAN relaxation (6 atoms, 196 k-points, spin-polarised, 5 steps): 14 s on 16 vCPUs (AMD EPYC).", "r²SCAN single point with band energies (6 atoms, 486 k-points, bands at 126 k-points, spin-polarised): 15 s on 16 vCPUs (AMD EPYC).", "Together these used 38 vCPU-minutes."]}}